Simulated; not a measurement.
{"formula": "SrPdCr2O8", "space_group": "P-3", "property": "refractive index and optical absorption", "method": {"name": "r²SCAN by independent particles, moved to HSE06's gap, without excitons, local fields, phonons or spin–orbit coupling", "program": "dft", "known_error": "We have no test on magnets, and in our tests on 54 other crystals with direct gaps over 1.2 eV, it missed the refractive index measured below the gap by 3% on average."}, "notes": ["In a magnet one shift for all transitions is crude, and those within an ion's own shell, which colour many such crystals, are missing.", "The onsets share the error of HSE06's gap. In our one test on a magnet of a 4d or 5d metal HSE06's gap was about 2 eV wider than the measured one, and in 44 magnetic insulators of 3d metals it missed by 0.7 eV on average.", "The remaining notes are on the crystal's structure and ground state.", "r²SCAN can choose the wrong magnetic order, or give one to a crystal that really has none."], "caution": "The crystal's structure or ground state is in some doubt; see the notes after the results.", "structure": {"cell": {"a": 5.335, "c": 7.07}, "sites": [["Sr", "1a", 0, 0, 0], ["Pd", "1b", 0, 0, 0.5], ["Cr", "2d", "1/3", "2/3", 0.2311], ["O", "2d", "1/3", "2/3", 1.0019], ["O", "6g", 0.0964, 0.3356, 0.3013]], "relaxed_in": "r²SCAN", "starting_structure": "a calculated one from the Alexandria database"}, "values": {"refractive_index_at_long_wavelengths": 2.3, "electronic_permittivity": 5.29, "refractive_index_at_589_nm": 2.51, "refractive_index_at_589_nm_by_polarisation": {"across c": 2.56, "along c": 2.4}, "birefringence_at_long_wavelengths": 0.08, "birefringence_at_589_nm": 0.154, "abbe_number": null, "onset_of_direct_absorption_at_1_per_μm_eV": 2.88, "onset_above_band_gap_eV": 0.39, "onset_of_direct_absorption_at_10_per_μm_eV": 3.03, "direct_absorption_at_589_nm_per_μm": 0, "efficiency_of_an_ideal_solar_cell_0.5_μm_thick_by_direct_absorption_percent": 5.0}, "ground_state": {"method": "r²SCAN", "program": "dft", "energy_above_hull_meV_per_atom": 65, "magnetic_order": "ferromagnetic", "kind_of_order_is_decided_in_this_method": false}, "notes_on_the_results": {"notes": ["Every transition is moved up by 1.10 eV, which makes the least direct gap 2.88 eV, as in HSE06. The band gap in HSE06 is 2.49 eV, and without a phonon or the flip of a spin nothing is absorbed between the two.", "The transition across r²SCAN's least direct gap, at L, is weak: its Kane energy 2|p|²/m is 0.40 eV, as a mean over polarisations (0.53 across c and 0.13 along c). The first transition at that point whose mean Kane energy is 1 eV or more lies 1.61 eV higher.", "The polarisations' onsets lie close together: their spread, from where one reaches 1 per μm to where all do, is 0.03 eV.", "Up to 10 eV, the mean ε₂, smoothed by 0.1 eV, has 5 peaks, of which the lowest in energy and the most prominent are 7.8 at 3.2 eV, 9.2 at 5.0 eV, 5.4 at 5.8 eV and 4.8 at 7.5 eV.", "The mean index rises by 0.2388 from 656 to 486 nm, for an Abbe number of 6.3, which doesn't count, since with the flip of a spin the crystal could absorb some of that light across its band gap.", "Sunlight (AM1.5G) offers 6.3 mA/cm² above the band gap of 2.49 eV, of which a film 500 nm thick on a mirror, with no reflection at its front, absorbs 2.5 by direct transitions. With only the radiative loss of a perfect absorber with that gap, a film's efficiency would be 5.0%.", "The remaining notes are on the crystal's structure and ground state.", "The magnetic order is undecided, since the lowest states are too close to rank with confidence.", "The gap depends on the order: in r²SCAN and on the same k-points, another state, with opposed spins and no net moment, has a gap that is 0.05 eV wider.", "Without a U, the gap in r²SCAN of a compound with moments on an open d shell can be several times too narrow."]}, "run_times": {"this_property": ["HSE06 single point with band energies (12 atoms, 48 k-points, bands at 3 k-points, spin-polarised): 40 s on 16 vCPUs (AMD EPYC).", "r²SCAN single point with independent-particle optics (12 atoms, 294 k-points, 111 bands, k·p interpolation between the k-points, spin-polarised): 29 s on 16 vCPUs (AMD EPYC).", "r²SCAN single point with independent-particle optics (12 atoms, 294 k-points, 1 k-point for the optics, 38 empty bands, spin-polarised): 19 s on 16 vCPUs (AMD EPYC).", "Together these used 23 vCPU-minutes."]}}